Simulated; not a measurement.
{"formula": "SnSe", "space_group": "Pnma", "property": "the elastic constants, and the bulk, shear and Young's moduli", "method": {"name": "small strains, starting from the crystal as relaxed in SCAN", "program": "VASP 6.6.1", "run_in": "SCAN", "as_run": ["VASP strained the relaxed crystal, in SCAN."], "by_quantity": ["bulk modulus: SCAN, Hill's mean"], "in_general": "The cell is strained slightly along each independent direction, its atoms are relaxed, and the elastic constants are read from the stresses, in the ground state's own method and magnetic order. The moduli are Hill's means for a dense polycrystal at 0 K. They say how a perfect crystal gives at first, and nothing of when it yields or breaks. Our DFT code, VASP or ABINIT gives the forces and stresses, and our own scripts fit the constants to them. Outside our DFT code they also relax the atoms, and they correct VASP's stress for its cutoff."}, "notes": ["VASP strained the relaxed crystal, in SCAN."], "structure": {"cell": {"a": 11.57, "b": 4.106, "c": 4.698}, "sites": [["Sn", "4c", 0.1178, 0.25, 0.1256], ["Se", "4c", 0.3525, 0.25, 0.013]], "relaxed_in": "SCAN", "starting_structure": "a calculated one from the Materials Project"}, "values": {"bulk_modulus_in_GPa": 28, "shear_modulus_in_GPa": 16, "Young's_modulus_in_GPa": 41}, "notes_on_the_results": {"notes": ["Elastic constants in GPa (atoms relaxed under strains of about 1%, x along a and y in the plane of a and b): C₁₁ = 48.6, C₁₂ = 12.8, C₁₃ = 16.9, C₂₂ = 72.0, C₂₃ = 28.7, C₃₃ = 30.6, C₄₄ = 29.2, C₅₅ = 17.4, C₆₆ = 14.5.", "A polycrystal, by Hill's mean: bulk modulus 28.1 GPa, shear modulus 16.2 GPa, Young's modulus 40.8 GPa, Poisson's ratio 0.26."]}, "run_times": {"this_calculation": ["The learned potential PET-OMat, finite-difference Hessian to precondition DFT's relaxation, 7 runs (8 atoms): 10 to 12 s each on 4 vCPUs (Intel Xeon), summing to 78 s.", "VASP, SCAN relaxation in a fixed cell for the elastic constants, 7 runs (8 atoms, 80 k-points): from 4.7 min (3 steps) to 18 min (4 steps) on 16 vCPUs, summing to 64 min.", "Together these used 17 vCPU-hours."]}}